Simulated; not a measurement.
{"formula": "AuS2Br", "space_group": "C222_1", "property": "band gap", "method": {"name": "HSE06, without phonons or spin–orbit coupling, but for the values that name the coupling", "program": "dft", "known_error": "In our tests on 150 semiconductors to which it gave 1 to 4 eV, HSE06 missed the measured gap by 0.3 eV on average, and was up to about 1 eV too narrow in ionic ones."}, "notes": ["HSE06's band edges were sought on its k-mesh, at points where the ground state's bands lie at or near their edges, and where its own levels pointed to a narrower gap. So a place that symmetry doesn't fix is usually taken from those bands, and is only rough.", "The change that spin–orbit coupling makes to the gap is from HSE06 made self-consistent with it.", "In our tests on 16 gaps under 4 eV, HSE06 with the coupling was 0.2 eV narrower than measured on average, and it can be 1 eV narrower in an ionic crystal.", "Coordinates of k are in the reciprocal axes of the conventional cell."], "structure": {"cell": {"a": 8.433, "b": 11.731, "c": 4.182}, "sites": [["Au", "4a", 0.2175, 0, 0], ["S", "8c", 0.1118, 0.3836, 0.803], ["Br", "4b", 0, 0.1295, 0.25]], "relaxed_in": "r²SCAN+rVV10", "starting_structure": "a calculated one from the Alexandria database"}, "values": {"band_gap_eV": 1.47, "gap_type": "indirect, but nearly direct", "valence_top_at": "near k = (0.32, 0, 0)", "conduction_bottom_at": "near k = (0, 1, 0.38)", "least_direct_gap_eV": 1.49, "least_direct_gap_at": "Γ", "band_gap_with_spin_orbit_eV": 1.41, "gap_type_with_spin_orbit": "indirect", "least_direct_gap_with_spin_orbit_eV": 1.45}, "ground_state": {"method": "r²SCAN+rVV10", "program": "dft", "energy_above_hull_meV_per_atom": 23, "band_gap_eV": 1.04, "band_gap_with_spin_orbit_eV": 1.01, "magnetic_order": "none"}, "run_times": {"this_property": ["HSE06 single point with band energies, 2 runs (8 atoms): 6 s (16 k-points, bands at 2 k-points) and 22 s (105 k-points, bands at 8 k-points) on 16 vCPUs (AMD EPYC).", "HSE06+SOC single point with band energies (8 atoms, 16 k-points, bands at 2 k-points): 47 s on 16 vCPUs (AMD EPYC).", "Together these used 20 vCPU-minutes."]}}